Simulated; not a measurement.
{"formula": "NbNi3P2", "space_group": "Pm", "property": "orbital make-up of the electronic states", "method": {"name": "r²SCAN, with Löwdin's projections of the states", "program": "our DFT code", "known_error": "In our tests on 61 crystals, our DFT code and VASP agreed within 0.05 eV on a centre and 1 point on a share nine times in ten, but another choice of orbitals often changes a share by 10 to 60% of itself, and typically moves a centre by 0.1 eV, or by 0.3 for an early metal's d and 0.7 for a metal's p."}, "notes": ["Our DFT code projects the states on free atoms' orbitals, made orthogonal by Löwdin's method, and our own script averages over energy, so counts and shares are approximate.", "A shell's centre is the mean energy of the middle 80% of its filled states, over all its element's atoms, and its marks are the means around their 10% and 90% points. Its count includes its share of the bonds, so a formally empty shell has one too.", "Energies are from the Fermi level, and states are counted down to −12 eV, or −17 for Nb 4d and P 3p. A shell may have gaps between its marks, so its centre is a mean and needn't be a level. Weight in a distant band can pull a mark far out, and the centre too.", "Densities of states are of both spins, and are converged to about 5%, except beside narrow peaks and in dips. Those at the Fermi level are averaged over about 0.1 eV, so beside a steep edge they take in its tail.", "The rest of the states lies in shells that aren't named, such as most elements' outer s, or in no orbital, as between the atoms. Most metals' empty p shells aren't projected on, so their neighbours' counts and shares take in part of that weight."], "structure": {"cell": {"a": 5.87, "b": 3.544, "c": 10.431, "beta": 90.88}, "sites": [["Nb", "1a", 0, 0, 0], ["Nb", "1a", 0.0154, 0, 0.5879], ["Nb", "1a", 0.5064, 0, 0.095], ["Ni", "1a", 0.4091, 0, 0.7641], ["Ni", "1a", 0.524, 0, 0.4866], ["Ni", "1a", 0.9144, 0, 0.3128], ["Ni", "1b", 0.06, 0.5, 0.7959], ["Ni", "1b", 0.1732, 0.5, 0.1822], ["Ni", "1b", 0.199, 0.5, 0.4258], ["Ni", "1b", 0.5655, 0.5, 0.2984], ["Ni", "1b", 0.6773, 0.5, 0.6585], ["Ni", "1b", 0.6582, 0.5, 0.9056], ["P", "1a", 0.3042, 0, 0.3037], ["P", "1a", 0.7934, 0, 0.7889], ["P", "1b", 0.3015, 0.5, 0.9594], ["P", "1b", 0.315, 0.5, 0.6316], ["P", "1b", 0.8067, 0.5, 0.4558], ["P", "1b", 0.8074, 0.5, 0.1377]], "relaxed_in": "r²SCAN", "starting_structure": "a calculated one from the Materials Project"}, "values": {"filled_shells": {"Nb 4d": {"electrons_per_atom": 4.5, "centre_eV": -3.42, "lower_mark_eV": -8.4, "upper_mark_eV": -0.6}, "Ni 3d": {"electrons_per_atom": 8.9, "centre_eV": -2.43, "lower_mark_eV": -4.6, "upper_mark_eV": -0.9}, "P 3p": {"electrons_per_atom": 3.7, "centre_eV": -5.57, "lower_mark_eV": -7.6, "upper_mark_eV": -2.4}}, "states_at_the_fermi_level_per_eV_per_atom": 0.34, "mean_states_per_eV_per_atom_in_ranges_from_the_fermi_level": {"−1.5 to 0 eV": 0.86, "−0.3 to 0 eV": 0.44, "0 to 0.3 eV": 0.37, "0 to 1.5 eV": 0.43}, "shares_at_the_fermi_level_percent": {"Ni 3d": 49, "Nb 4d": 29, "P 3p": 14, "the rest": 8}, "states_at_the_fermi_level_per_eV_per_atom_of_its_element": {"Nb 4d": 0.6, "Ni 3d": 0.33, "P 3p": 0.14}}, "ground_state": {"method": "r²SCAN", "program": "our DFT code", "energy_above_hull_meV_per_atom": 39, "magnetic_order": "none"}, "notes_on_the_results": {"notes": ["Within 1.5 eV of the Fermi level the density of states, per eV and atom and averaged over about 0.1 eV, is highest (1.26) at −1.15 eV. Within 1.5 eV of the Fermi level it is lowest (0.32) at +0.10 eV."]}, "run_times": {"this_property": ["Our DFT code, r²SCAN single point with density of states (18 atoms, 240 k-points, 1,463-point k-mesh for the density of states): 2.6 min on 16 vCPUs (AMD EPYC)."]}}